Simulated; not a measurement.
{"formula": "LiSm2FeO6", "space_group": "R-3", "property": "band gap", "method": {"name": "HSE06, without phonons or spin–orbit coupling", "program": "our DFT code", "known_error": "In our tests on 44 magnetic insulators of 3d metals, HSE06 missed the measured gap, mostly an edge of absorption, by 0.7 eV on average, and was usually too wide."}, "notes": ["Whether the gap is direct is judged in the zone of the magnetic cell, which is twice as large as the crystal's primitive cell and folds its bands.", "Real 4f levels can lie within the gap, and absorb light below it.", "Excitations within a partly filled d shell can absorb light far below this gap.", "The remaining notes are on the crystal's structure and ground state.", "Sm is calculated as trivalent, with its 4f electrons held in the core, so their moment and levels are left out. Its PAW file is pslibrary's, regenerated with an added f projector that was set by agreement with VASP.", "Sm's empty 4f level may really lie below the conduction band, and narrow the gap.", "r²SCAN+U can choose the wrong magnetic order, or give one to a crystal that really has none."], "values": {"band_gap_eV": 2.65, "gap_type": "indirect", "least_direct_gap_eV": 2.7, "sizes_of_the_largest_moments_within_atomic_spheres_μB": {"Fe": 2.66}}, "structure": {"cell": {"a": 5.408, "c": 12.647}, "sites": [["Li", "3a", 0, 0, 0], ["Sm", "6c", 0, 0, 0.2503], ["Fe", "3b", 0, 0, 0.5], ["O", "18f", 0.0192, 0.439, 0.2489]], "relaxed_in": "r²SCAN+U (U = 2.5 eV on Fe)", "starting_structure": "a guess, made by putting other elements into another crystal's structure, and relaxing or resizing it with learned potentials"}, "ground_state": {"method": "r²SCAN+U", "program": "our DFT code", "energy_above_hull_meV_per_atom": 8, "band_gap_eV": 1.74, "magnetic_order_without_4f_moments": "antiferromagnetic"}, "run_times": {"this_property": ["Our DFT code, HSE06 single point with band energies (20 atoms, 32 k-points, bands at 1 k-point, spin-polarised): 4.0 min on 16 vCPUs (Intel Xeon)."]}}